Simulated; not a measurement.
{"film": "amorphous In–Ga oxide (In:Ga = 1:1)", "defect": "one added H", "method": "Plane-wave PAW DFT in VASP 6.6.1, with the potentials In_d, Ga_d_GW, Zn, O and H, at 450 eV, in a periodic amorphous cell of about 72 metal atoms, made self-consistent at the one k-point (¼, ¼, ¼). Each run begins with a rough one in PBEsol, which in a charged cell gives a BRMIX warning, as it starts from neutral atoms. Every run is a single point at a structure that r²SCAN relaxed in our DFT code, in a cell that a learned potential had quenched. A defect's structure is a minimum from a search about one site. It needn't be the lowest there, nor its charge the stable one. The cell has one defect for about 100 O, and a uniform background cancels any charge. Its O are matched to the perfect film's by the least movement, which also names any vacant site, and a distance from the defect is from the nearest of that site and its H. r²SCAN and LAK are meta-GGAs, and HSE06 is a screened hybrid. A shift is a core electron's binding energy, as XPS sees it, less its element's mean in the perfect cell. An initial-state shift has no hole, and is that of the depth of r²SCAN's 1s level, for the metals too. A shift with the hole comes from the cost in total energy of taking an electron from one atom's O 1s, In 3d, Ga 2p or Zn 2p shell and out of the cell, while the valence electrons relax, without spin, and the atoms and the other core electrons are held. That cost less the 1s level's depth is set against its mean over eight O, or two atoms of that metal, drawn at random from the perfect cell, and the difference is added to the initial-state shift. A defect's cell is aligned with the perfect one on the levels of the half of the atoms that lie furthest from the defect. The atoms described are any hydroxyl's O, the nearest metal to any H on metal and, where electrons are trapped, the nearby metal or pair of metals whose spheres gain most s electrons in r²SCAN. Beside an H, those must also match the metals that hold the electrons in our DFT code. If that leaves no O or no metal, the most changed one is added, which is that within 4 Å whose 1s level the defect moves most, up or down. In, Ga and Zn count as bonded to O within 2.65, 2.35 and 2.5 Å, and to H within 2.45, 2.2 and 2.25, and H to O within 1.3.", "film's_making": "The film is modelled by 8 cubic, periodic and stoichiometric cells of 180 atoms, with no surface and no hydrogen of their own. A learned potential cooled each from a melt, at 10 K/ps from 1,900 to 700 K, at no pressure. r²SCAN relaxed the cells to zero pressure, though a cube keeps a shear stress of about 1 GPa, and aged them: it put a vacancy (neutral, and +2) or a proton at each O, or a hydride beside each metal atom, relaxed, undid that and relaxed again, and kept any form that was over 0.04 eV lower with no O–O or metal–metal bond. A wider search can still find lower ones. A sputtered or ALD film isn't made so, and its structure may differ.", "known_errors": "An initial-state shift can have the wrong sign beside a defect: in our first 450 or so defects, r²SCAN's hole added 0.4 to 1.0 eV at a hydroxyl, and took 0.3 to 1.0 eV from a metal with trapped electrons, 0.2 ± 0.1 from a hydride's metal and 0.1 ± 0.2 from an O beside a vacancy. Beside a charged defect that was alone, with no free carriers, the shifts would be roughly 0.2 eV higher for each positive charge and lower for each negative one, which can be 100% of them, and that isn't added. The few drawn atoms leave the zero of the shifts with a hole unsure by about 0.04 eV, or 8% of a shift of 0.5 eV. In five defects' cells, a cutoff of 600 eV or four k-points moved r²SCAN's shifts by at most 0.01 eV, or 2% of their mean size. Between gases, such shifts were within about 5% of those of PySCF with all electrons, though each metal had only two or three gases. No larger cell was tried, and no second code has repeated a film.", "lab_check": "Against hydroxyls' measured O 1s shifts in eight crystalline hydroxides and oxyhydroxides, r²SCAN's were 14% (0.16 eV) off on average, mostly too small, which passes our bar of 25%. LAK's and HSE06's were 12% off. In amorphous InGaZnO₄, ZnGa₂O₄ and ZnAl₂O₄, seven separations of O 1s from a metal's line, less the same in that metal's own oxide, were 92% (0.23 eV) off in r²SCAN, which misses that bar, though the sources themselves scatter by 0.1 to 0.3 eV. The shifts of metal–metal bonds in GaSe and InSe had the right sign and were 33% too small, but are too few for a test. No shift at a vacancy or a hydride was checked.", "series": "XPS shifts: added H atoms in amorphous In–Ga oxide (In:Ga = 1:1)", "cell": {"name": "cell 4, site 91", "atoms_with_no_defect": "In36 Ga36 O108", "side_Å": 13.31, "film's_density_g/cm³": 6.02}, "charge": "−1", "hydrogen_is": "a hydroxyl", "atoms_within_4_Å_of_the_defect_or_described_below,_by_their_numbers_in_this_cell,_xyz_in_Å": "H 180: 0.00 0.00 0.00; O 157: 0.91 -0.33 -0.11; O 119: -1.40 0.50 -1.15; In 12: 1.12 1.26 -1.68; In 17: 0.46 -2.46 0.01; O 166: -1.60 -2.00 0.62; O 164: -1.77 0.90 1.84; Ga 40: -2.58 1.06 0.15; O 136: 1.44 2.43 0.07; In 1: -0.90 -1.04 2.54; In 30: 0.36 2.11 2.09; In 21: -2.29 -1.42 -1.42; In 4: 2.24 -0.18 2.12; O 154: 0.97 -2.11 2.05; O 91: -0.40 -2.26 -2.11; O 129: 2.06 -0.52 -2.66; O 167: -0.58 2.76 -1.97; O 170: 0.01 0.66 -3.55; Ga 42: -1.77 1.46 -2.87; Ga 52: 0.54 -1.29 -3.53; O 155: -3.82 -0.27 -0.34; O 158: 2.49 -2.91 -0.64; O 123: 3.79 -0.93 0.81", "about_this_form": ["In r²SCAN this form's highest filled level lies over the conduction edge or within 0.3 eV of it, so in a larger cell the band may take its electrons.", "Its H is bonded as at charge +1, and metals nearby trap the two further electrons. Except in Ga-rich films with no In, such forms nearly always lie over their site's form at +1 in HSE06, even with the Fermi level at the conduction edge.", "The film doesn't go back once this defect is undone, so its changes include a lasting rearrangement."], "atoms": [{"line": "O 1s of atom 157", "is": "a hydroxyl's O", "neighbours_(and_how_many_O_each_metal_has)": "In at 2.18 Å (6 O), In at 2.24 Å (6 O), In at 2.61 Å (5 O); H at 0.975 Å", "from_the_defect_Å": 0.97, "in_the_perfect_film": "In at 2.06 Å (6 O), In at 2.08 Å (5 O), In at 2.12 Å (7 O), Ga at 2.22 Å (5 O)", "moved_from_there_Å": 3.02, "initial-state_shift_in_r²SCAN_eV": 0.36, "of_which_the_change_from_the_perfect_film_eV": 0.31, "shift_with_the_hole_eV": {"r²SCAN": 0.75, "LAK": 0.89, "HSE06": 0.72}}, {"line": "In 3d of atom 30", "is": "a metal with a share of the trapped electrons", "neighbours": "O at 2.06, 2.20, 2.32, 2.38 and 2.46 Å; nearest metal In at 2.96 Å", "from_the_defect_Å": 2.99, "in_the_perfect_film": "O at 2.00, 2.06, 2.16, 2.27, 2.32 and 2.40 Å; nearest metal Ga at 3.22 Å", "moved_from_there_Å": 0.28, "s_electrons_gained_in_r²SCAN": 0.1, "initial-state_shift_in_r²SCAN_eV": -0.06, "of_which_the_change_from_the_perfect_film_eV": 0.3, "shift_with_the_hole_eV": {"r²SCAN": -0.7, "LAK": -0.7, "HSE06": -0.78}}, {"line": "In 3d of atom 4", "is": "a metal with a share of the trapped electrons", "neighbours": "O at 2.13, 2.14, 2.16, 2.31 and 2.61 Å; nearest metal In at 2.96 Å", "from_the_defect_Å": 3.09, "in_the_perfect_film": "O at 2.05, 2.05, 2.08, 2.10 and 2.22 Å; nearest metal Ga at 3.00 Å", "moved_from_there_Å": 0.39, "s_electrons_gained_in_r²SCAN": 0.07, "initial-state_shift_in_r²SCAN_eV": -0.06, "of_which_the_change_from_the_perfect_film_eV": 0.27, "shift_with_the_hole_eV": {"r²SCAN": -0.65, "LAK": -0.67, "HSE06": -0.72}}], "other_atoms_within_4_Å": {"columns": "the atom (and its neighbours), its distance from the defect in Å, its initial-state shift in r²SCAN, and the change in that from the perfect film, in eV", "rows": ["O 119 (InGa2, was In2Ga2) 1.88 -0.16 -0.30", "In 12 (6 O) 2.38 0.01 0.07", "In 17 (6 O) 2.50 0.07 -0.12", "O 166 (In4) 2.64 0.03 -0.14", "O 164 (In3Ga) 2.71 0.27 0.23", "Ga 40 (4 O) 2.80 0.12 -0.07", "O 136 (In4) 2.83 -0.34 -0.40", "In 1 (6 O, was 7 O) 2.89 0.27 0.05", "In 21 (6 O) 3.05 -0.01 -0.18", "O 154 (In3Ga) 3.10 0.03 -0.02", "O 91 (In3Ga) 3.12 0.52 -0.28", "O 129 (In2Ga2, was In2Ga) 3.41 -0.19 -0.01", "O 167 (In3Ga) 3.44 -0.57 -0.16", "O 170 (InGa3) 3.61 0.24 -0.34", "Ga 42 (6 O) 3.68 -0.10 -0.24", "Ga 52 (5 O, was 4 O) 3.80 0.07 -0.21", "O 155 (InGa2) 3.85 0.01 -0.14", "O 158 (InGa2, was In2Ga2) 3.88 0.24 0.06", "O 123 (InGa2) 3.98 0.06 -0.32"]}, "initial-state_shifts_in_r²SCAN_of_the_cell's_107_O_other_than_a_hydroxyl's": {"mean_change_from_the_perfect_film_of_the_12_within_4_Å_eV": -0.15, "greatest_eV": {"here": 0.93, "at_the_same_sites_in_the_perfect_film": 0.99}, "number_over_+0.8_eV": {"here": 1, "at_the_same_sites_in_the_perfect_film": 1}}, "rough_addition_to_the_shifts_beside_the_defect_if_it_were_alone,_with_no_background_or_free_carriers,_as_a_point_charge_in_the_film's_calculated_static_permittivity_eV": -0.2, "mean_seconds_for_one_hole_on_16_vCPUs,_with_the_last_two_starting_from_r²SCAN's_orbitals": {"the start in PBEsol": 316, "r²SCAN": 445, "LAK": 649, "HSE06": 3228}, "run_times": ["r²SCAN ground state, with core levels and field gradients, in VASP, 2 runs (180 to 181 atoms): 800 to 923 s each on 16 vCPUs (AMD EPYC).", "single points with a core hole in r²SCAN, then LAK, then HSE06, in VASP, 3 runs (181 atoms): 4,164 to 5,126 s each on 16 vCPUs (AMD EPYC).", "LAK ground state, with core levels and field gradients, in VASP (181 atoms): 737 s on 16 vCPUs (Intel Xeon).", "HSE06 ground state, with core levels and field gradients, in VASP (181 atoms): 3,234 s on 16 vCPUs (AMD EPYC)."]}